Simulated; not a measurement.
{"formula": "MoO2", "space_group": "R3m", "property": "refractive index and optical absorption", "method": {"name": "r²SCAN+U+rVV10 by independent particles, moved to HSE06's gap, without excitons, local fields, phonons or spin–orbit coupling", "program": "dft", "known_error": "In our tests on 54 crystals with direct gaps over 1.2 eV, it missed the refractive index measured below the gap by 3% on average, while Abbe numbers were about a quarter too high, and absorption near the edge was often only half the measured."}, "notes": ["Local fields would lower the index and the absorption most for light polarised perpendicular to its layers. In our tests on four layered semiconductors, that index less the one within the layers was 0.2 to 0.6 too high, so a large birefringence may be half the real one, and a small one many times too small or of the wrong sign.", "The onsets share the error of HSE06's gap. In our tests on 150 semiconductors to which it gave 1 to 4 eV, HSE06 missed the measured gap by 0.3 eV on average, and was up to about 1 eV too narrow in ionic ones.", "Coordinates of k are in the reciprocal axes of the conventional cell.", "The remaining notes are on the crystal's structure and ground state.", "In our tests on oxides, the gap in r²SCAN with a U missed measured ones by 0.5 eV on average, and was about as often too wide as too narrow."], "values": {"refractive_index_at_long_wavelengths": 3.06, "electronic_permittivity": 9.33, "refractive_index_at_589_nm": 3.53, "refractive_index_at_589_nm_by_polarisation": {"across c": 4.0, "along c": 2.31}, "birefringence_at_long_wavelengths": 1.139, "birefringence_at_589_nm": 1.694, "abbe_number": null, "onset_of_direct_absorption_at_1_per_μm_eV": 2.23, "onset_above_band_gap_eV": 1.12, "onset_of_direct_absorption_at_10_per_μm_eV": 2.54, "direct_absorption_at_589_nm_per_μm": 0, "efficiency_of_an_ideal_solar_cell_0.5_μm_thick_by_direct_absorption_percent": 7.1}, "structure": {"cell": {"a": 2.807, "c": 14.768}, "sites": [["Mo", "3a", 0, 0, 0], ["O", "3a", 0, 0, 0.2512], ["O", "3a", 0, 0, 0.4155]], "relaxed_in": "r²SCAN+U+rVV10 (U = 2.7 eV on Mo)", "starting_structure": "a calculated one from the Open Quantum Materials Database"}, "ground_state": {"method": "r²SCAN+U+rVV10", "program": "dft", "energy_above_hull_meV_per_atom": 299, "magnetic_order": "none"}, "notes_on_the_results": {"notes": ["Every transition is moved up by 0.52 eV, which makes the least direct gap 2.23 eV, as in HSE06. The band gap in HSE06 is 1.10 eV, and without phonons nothing is absorbed between the two.", "The transition across r²SCAN+U+rVV10's least direct gap, at the zone-boundary point k = (0, 0, 1.5), is allowed: its Kane energy 2|p|²/m is 3.23 eV, as a mean over polarisations (4.8 across c and 0.00 along c). That is summed over the 2 transitions within about 0.03 eV of the lowest.", "Some polarisation reaches 1 per μm at 2.23 eV, and at 2.97 eV all of them do, a spread of 0.74 eV. By axis, it is first reached at 2.23 eV across c and 2.97 eV along c.", "Up to 9 eV, the mean ε₂, smoothed, has peaks of 13 at 4.2 eV, 15 at 4.8 eV and 10 at 7.5 eV.", "The mean index rises by 0.3981 from 656 to 486 nm, for an Abbe number of 6.4, which doesn't count, since the crystal absorbs at or near those wavelengths.", "Sunlight (AM1.5G) offers 44.2 mA/cm² above the band gap of 1.10 eV, of which a film 500 nm thick on a mirror, with no reflection at its front, absorbs 10.1 by direct transitions. With only the radiative loss of a perfect absorber with that gap, a film's efficiency would be 7.1%. With so indirect a gap a real film also absorbs with a phonon's help, as silicon does, and could be far more efficient.", "The remaining notes are on the crystal's structure and ground state.", "The crystal lies 299 meV per atom above another structure of this formula, one from the Materials Project in space group P4_2/mnm."]}, "run_times": {"this_property": ["HSE06 single point with band energies (3 atoms, 500 k-points, bands at 2 k-points): 10 s on 16 vCPUs (AMD EPYC).", "r²SCAN+U+rVV10 single point with independent-particle optics, 2 runs (3 atoms, 1,323 k-points): 7 s (1 k-point for the optics, 10 empty bands) and 30 s (14 empty bands) on 4 vCPUs (AMD EPYC).", "Together these used 5.1 vCPU-minutes."]}}